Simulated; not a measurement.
{"formula": "NiSO4·H2O", "space_group": "C2/c", "property": "a first look at the mean thermal expansion and, from orthorhombic up, each axis's", "method": {"name": "quasi-harmonic phonons in a learned potential, starting from the crystal as relaxed in r²SCAN+U (U = 2.4 eV on Ni)", "program": "the learned potential PET-OMat", "settings": {"potential": "PET-OMat"}, "run_in": "PET-OMat", "by_quantity": ["bulk modulus: PET-OMat, Reuss's bound at 300 K, on a structure that the potential relaxed and DFT didn't", "Grüneisen parameter: PET-OMat, quasi-harmonic to first order, on a structure that the potential relaxed and DFT didn't, at 300 K", "heat capacity: PET-OMat, quasi-harmonic to first order, at constant pressure, on a structure that the potential relaxed and DFT didn't, at 300 K", "linear thermal expansion: PET-OMat, quasi-harmonic to first order, on a structure that the potential relaxed and DFT didn't, at 300 K; a mean over directions", "mean linear thermal expansion: PET-OMat, quasi-harmonic to first order, on a structure that the potential relaxed and DFT didn't; a mean over directions"], "in_general": "The potential, not DFT, relaxes the crystal, whose phonons are calculated with it pulled and pushed. Grüneisen's relation gives the expansion, at the volume of 0 K. A potential's phonons can change erratically with strain. Which axis expands most is often wrong. The potential gives the forces and stresses. Our own scripts relax the crystal and take its compliance and force constants by finite differences, phonopy interpolates those, and the scripts sum over the modes.", "caveats": ["This first-order formula was chosen here over the full quasi-harmonic one because it matched measured expansions better, and this crystal may have been among those compared."]}, "structure": {"cell": {"a": 6.762, "b": 7.693, "c": 7.409, "beta": 116.82}, "sites": [["Ni", "4c", 0.25, 0.25, 0], ["H", "8f", 0.0871, 0.0454, 0.7038], ["S", "4e", 0, 0.4107, 0.25], ["O", "4e", 0, 0.8793, 0.25], ["O", "8f", 0.0162, 0.302, 0.0943], ["O", "8f", 0.2009, 0.4767, 0.8425]], "relaxed_in": "r²SCAN+U (U = 2.4 eV on Ni)", "starting_structure": "a measured one from the Crystallography Open Database"}, "values": {"mean_linear_thermal_expansion_at_300_K_by_a_learned_potential_in_10⁻⁶/K": 10.7, "mean_linear_thermal_expansion_from_300_to_1000_K_by_a_learned_potential_in_10⁻⁶/K": 12.7, "mean_Grüneisen_parameter_at_300_K_by_a_learned_potential": 0.76, "thermal_pressure_coefficient_at_300_K_by_a_learned_potential_in_MPa/K": 1.78, "Reuss_bulk_modulus_at_300_K_by_a_learned_potential_in_GPa": "54.1 (and 57.2 at 0 K without vibrations)", "heat_capacity_at_constant_pressure_at_300_K_by_a_learned_potential_in_J/(K·mol_of_atoms)": 14.4, "thermal_expansion_along_a_at_300_K_by_a_learned_potential_in_10⁻⁶/K": null, "thermal_expansion_along_b_at_300_K_by_a_learned_potential_in_10⁻⁶/K": null, "thermal_expansion_along_c_at_300_K_by_a_learned_potential_in_10⁻⁶/K": null}, "notes_on_the_results": {"notes": ["Thermal expansion, quasi-harmonic to first order, in the learned potential PET-OMat, which learned PBE. The potential itself relaxed the crystal, to 9.94 Å³ per atom, and every value here is for that structure, which DFT didn't relax. The phonons are on a dense mesh, with the crystal pulled and pushed a little. This tool gives the axes only where the symmetry is clearly orthorhombic or higher. It leaves out electrons, spins, defects, melting and other changes of phase, and any anharmonicity beyond the modes' shift with strain. PET-OMat learned the oxides and fluorides of Ni with a Hubbard U. PET-OMat takes no spins as input, and learned mostly from parallel ones.", "At 300 K the mean linear coefficient is 10.7 × 10⁻⁶/K. The mean coefficient is 4.1 at 100 K, 8.7 at 200 K, 11.8 at 400 K, 12.5 at 500 K, 13.1 at 700 K, 13.5 at 1000 K and 13.6 at 1300 K, and averages 12.7 from 300 to 1000 K. The modes and the stiffness are kept as at 0 K, so a real crystal's coefficient usually rises further when hot.", "At 300 K the coefficient is the mean Grüneisen parameter, 0.76, times the heat capacity, 2.36 J/(K cm³), over three times the bulk modulus, 55.4 GPa by Reuss's bound, all at the volume that zero-point motion gives at 0 K. The first two multiply to the thermal pressure coefficient, by which the pressure rises at fixed volume: 1.78 MPa/K.", "The lowest third of the modes, at 173 cm⁻¹ on average and with 60% of their kinetic energy on O, have a Grüneisen parameter of 0.71, and add 5.6 × 10⁻⁶/K to the mean coefficient. For the middle third (484 cm⁻¹, 74% on O) those are 0.90 and 4.9, and for the highest (1548 cm⁻¹, 53% on H) 0.31 and 0.3.", "Zero-point motion changes the static crystal's volume by +0.77%, and warming to 300 K by a further +0.54%. That takes the bulk modulus from the static crystal's 57.2 GPa to 54.1. The heat capacity at 300 K is 14.3 J/(K·mol of atoms) at constant volume, and 14.4 at constant pressure."]}, "run_times": {"this_calculation": ["The learned potential PET-OMat, relaxation (18 atoms): 11 s on 4 vCPUs (AMD EPYC).", "The learned potential PET-OMat, relaxation, and quasi-harmonic phonons in supercells (18-atom unit cell): 84 s on 4 vCPUs (AMD EPYC).", "Together these used 6.3 vCPU-minutes."]}}